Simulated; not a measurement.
{"formula": "KLuW2O8", "space_group": "C2/c", "property": "the optical frequencies, with the atoms that move in each", "method": {"name": "lattice dynamics at Γ, starting from the crystal as relaxed in revPBE", "program": "our DFT code", "run_in": "revPBE", "as_run": ["Our DFT code calculated the vibrations at Γ by perturbation theory in revPBE, for the relaxed crystal."], "in_general": "The harmonic frequencies at the zone centre of the primitive cell are calculated in the ground state's own method and magnetic order, for a metal or an insulator. They leave out the longitudinal shift, anharmonicity and the rest of the zone, so they can't show that a crystal is stable. Against 15 or more crystals' measurements, r²SCAN's and HSE06's highest frequency was typically 2 or 3% off, more if soft. Our DFT code gives the force constants, or VASP the forces on displaced atoms, from which our own scripts take them. The scripts impose the crystal's symmetry and the acoustic sum rule, and find the modes."}, "notes": ["Our DFT code calculated the vibrations at Γ by perturbation theory in revPBE, for the relaxed crystal."], "values": {"lowest_optical_vibration_at_Γ_in_cm⁻¹": 52, "highest_vibration_at_Γ_without_the_longitudinal_shift_in_cm⁻¹": 902}, "structure": {"cell": {"a": 11.027, "b": 10.433, "c": 7.715, "beta": 131.6}, "sites": [["K", "4e", 0, 0.2011, 0.25], ["Lu", "4e", 0, 0.776, 0.25], ["W", "8f", 0.1955, 0.4967, 0.2339], ["O", "8f", 0.0162, 0.3909, 0.9584], ["O", "8f", 0.1386, 0.0934, 0.7022], ["O", "8f", 0.1905, 0.4239, 0.4391], ["O", "8f", 0.208, 0.1486, 0.1152]], "relaxed_in": "revPBE", "starting_structure": "a measured one from the Crystallography Open Database"}, "notes_on_the_results": {"notes": ["Optical vibrations at Γ in cm⁻¹, each with the element that has the largest share of its kinetic energy: 52 (55% Lu), 82 (76% W), 83 (52% Lu), 91 (45% W), 96 (48% W), 96 (53% W), 98 (72% K), 102 (73% Lu), 102 (52% K), 109 (57% W), 113 (65% O), 114 (49% K), 115 (86% K), 128 (56% K), 136 (50% W), 136 (54% K), 140 (65% K), 148 (62% W), 156 (58% O), 159 (41% W), 165 (54% O), 179 (88% O), 198 (57% O), 202 (56% W), 210 (96% O), 218 (89% O), 225 (96% O), 231 (58% O), 260 (76% O), 261 (86% O), 269 (98% O), 273 (92% O), 275 (98% O), 276 (95% O), 297 (96% O), 301 (88% O), 304 (94% O), 323 (95% O), 328 (94% O), 331 (93% O), 342 (82% O), 344 (93% O), 354 (94% O), 373 (95% O), 384 (88% O), 398 (96% O), 398 (97% O), 406 (95% O), 414 (97% O), 424 (99% O), 435 (86% O), 493 (100% O), 496 (100% O), 541 (92% O), 557 (93% O), 603 (98% O), 610 (98% O), 707 (93% O), 718 (94% O), 741 (92% O), 743 (91% O), 749 (94% O), 749 (93% O), 770 (91% O), 800 (93% O), 838 (99% O), 870 (97% O), 885 (97% O), 902 (96% O). In a polar crystal these are the transverse frequencies.", "Each element's frequency in cm⁻¹, if one of its atoms moved in every primitive cell, all in step, with the other atoms held, as a root mean square over sites and directions: K 119, Lu 122, W 258 and O 493. The root mean square of all the frequencies at Γ, with the three acoustic ones as zero, is 419 cm⁻¹."]}, "run_times": {"this_calculation": ["Our DFT code, revPBE DFPT Γ-point phonons with their ground state (24 atoms, 3×3×3 k-mesh): 36 s on 16 vCPUs (Intel Xeon)."]}}